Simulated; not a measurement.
{"subject": "Segregation of B as an interstitial to the metastable form of the coincidence interface of RuAl(110) with O-terminated α-quartz SiO2(0001)", "series": ["Guests as interstitials at the metastable form of the coincidence interface of RuAl(110) with O-terminated α-quartz SiO2(0001), in which the guest changes", "B as an interstitial at the interfaces of RuAl (CsCl type), in which the other material or the faces that meet changes"], "method": "Plane-wave PAW r²SCAN, at a cutoff of 540 eV, with no spin–orbit coupling, zero-point energy or entropy. The periodic cell has 234 sites and one guest for every 1.26 nm² of the interface, 8.4 Å from its images. Its size is fixed, and its second interface, whose atoms are held, is 13.8 Å away across the RuAl. The learned potential PET-MAD proposed forms at the interface from 78 starts. r²SCAN relaxed 12 of those forms, mostly the likeliest to be lowest. The perfect crystal, in a cell of 128 sites, was searched likewise. The potential also started the guest on the host's sites, with that atom pushed into a hole or onto the face, and in further holes. Forms that DFT found lower from those are included. Throughout, the perfect crystal included, the guest is an added atom. It may prefer another sort of site, which isn't compared here. A guest beside a vacancy wasn't tried, and a large one may lie lower there. Nor was it tried on the sites of the SiO2 or inside that, where it may lie lower. Relaxations ran to 0.015 eV/Å, looser than the program's default, on 3 k-points with a Gaussian smearing of 0.25 eV. Each energy is a single point on 19 k-points, at a smearing of 0.15 eV, with a search for lower electronic states, extrapolated to no smearing. In those the program solves a few k-points and interpolates to the rest, which isn't its default, and the search's trials take a coarser mesh. The other cells' meshes are about as dense. The other methods are such single points on r²SCAN's lowest structures, scaled to their own volume of RuAl: PBEsol (510 eV, lengths × 0.9975) and RPBE (510 eV, lengths × 1.0131). Neighbours are an element's atoms up to 1.25 times as far as its nearest. A segregation energy is a form's energy less that of the guest's lowest form in the perfect crystal, so a negative one means that the interface binds it. Whether the guest would dissolve or precipitate isn't tested.", "known_errors": "In our tests on 6 cases at interfaces, twice the area moved the lowest segregation energy by 0.04 eV on average (8% of the mean size, and at most 0.11 eV), and the change in the work of separation by 0.07 eV on average (8% of the mean size, and at most 0.18 eV). Harder searches on other potentials found a form over 0.05 eV lower, in the bulk or at the interface, in none of 20 random cases, and on the faces in 4 of 20. None of those tests had a compound wire or SiO2. An added guest in a conducting compound has many forms. ", "lab_check": "Too few measurements could be compared to pass or fail our segregation energies at interfaces. Against the only one, a loosely measured enthalpy at Al's interface with Al₂O₃, r²SCAN bound the guest too weakly, by 57% of the measured size.", "clean_interface": {"method": "r²SCAN", "surface_cells_of_wire_and_partner": [10, 6], "angle_between_their_shortest_lattice_vectors_deg": 0.0, "wire_strain_percent": 0, "partner_principal_strains_percent": [1.1, -1.0], "wire_thickness_A": 13.8, "partner_thickness_A": 10.8, "wire_atoms_in_a_full_layer": 20, "wire_atoms_added_at_the_interface": 12, "wires_outer_layers": [{"atoms": 12, "spacing_from_the_partners_first_layer_A": 1.1}], "pairs_across_the_interface": {"Al-O": {"shortest_A": 1.73, "within_2.24_A": {"pairs_per_nm2": 11.9, "mean_A": 1.87}}, "Al-Si": {"shortest_A": 2.62, "within_2.78_A": {"pairs_per_nm2": 0.8, "mean_A": 2.62}}, "Ru-O": {"shortest_A": 2.02, "within_2.54_A": {"pairs_per_nm2": 5.6, "mean_A": 2.19}}, "Ru-Si": {"shortest_A": 2.67, "within_3.08_A": {"pairs_per_nm2": 1.6, "mean_A": 2.83}}}, "work_of_separation_J_m2": 5.75, "parted_face": "The faces keep the interface's own arrangement or number of atoms, so they aren't both perfect.", "work_of_adhesion_against_a_perfect_face_J_m2": 5.1, "work_of_parting_one_layer_within_the_wire_J_m2": 2.83, "bonds_that_the_partners_bare_face_formed_A": {"O-O": [1.45, 1.61, 1.61, 1.62, 1.62]}, "partner": "Every layer of it has distorted, by 0.16 to 1.11 Å.", "doubts": ["Some of these results are doubtful; see the notes after them."], "found_by": "learned potentials' searches over translations and the number of the wire's formula units, with the lowest forms relaxed in r²SCAN. The orientation and termination were chosen, and the interface was kept sharp.", "antisites": "The clean interface already has Ru on sites of the crystal's Al (0.5 to 2.6 Å from the plane). Sites here are named by their atoms in the clean cell. So a guest or vacancy in such an atom's place is really on the other sublattice, and its binding includes that antisite's removal, while the other element in its place restores the crystal's order.", "notes_on_the_results": {"doubts": ["It has an electronic state 0.21 eV a cell below the one in which it was relaxed."]}}, "doubts": ["Some of these results are doubtful; see the notes after them."], "in_the_perfect_crystal": [{"form": "interstitial", "r²SCAN": {"nearest_site_of_the_clean_cell_A": 1.49, "guest_to_neighbours_A": {"Al": [1.97, 1.97], "Ru": [2.04, 2.04, 2.04, 2.04]}, "guest_Voronoi_volume_A3": 8.2, "largest_move_of_the_host_A": 0.48, "guest_Bader_charge_e": -1.06}}], "at_the_interface": [{"form": "on a site of Al, whose atom it has pushed into a hole, 3.0 Å from the plane", "such_places_per_nm2": 0.79, "r²SCAN": {"site_without_the_guest": {"neighbours": "8 Ru at a mean 2.52 Å and 4 Al at a mean 2.95 Å", "Voronoi_volume_A3": 12.6}, "guest_to_the_pushed_atom_A": 4.03, "guest_off_that_site_A": 0.43, "guest_to_neighbours_A": {"Ru": [2.14, 2.17, 2.18, 2.24, 2.27], "Al": [2.5, 3.0]}, "guest_Voronoi_volume_A3": 10.9, "largest_move_of_the_host_but_for_the_pushed_atom_A": 1.03, "guest_Bader_charge_e": -0.09, "segregation_energy_eV": -2.14}}, {"form": "interstitial, 1.4 Å from the plane", "such_places_per_nm2": 0.79, "r²SCAN": {"nearest_site_of_the_clean_cell_A": 1.85, "guest_to_neighbours_A": {"Ru": [2.0, 2.03, 2.06], "Al": [2.25]}, "guest_Voronoi_volume_A3": 15.4, "largest_move_of_the_host_A": 0.63, "guest_Bader_charge_e": -0.17, "segregation_energy_eV": -1.59}}, {"form": "interstitial, 1.4 Å from the plane", "such_places_per_nm2": 0.79, "r²SCAN": {"nearest_site_of_the_clean_cell_A": 1.77, "guest_to_neighbours_A": {"Ru": [1.9, 1.95], "Al": [2.47, 2.57, 2.8, 2.89]}, "guest_Voronoi_volume_A3": 16.2, "largest_move_of_the_host_A": 0.35, "guest_Bader_charge_e": -0.15, "segregation_energy_eV": -1.51}}, {"form": "near a site of Al, whose atom it has pushed into a hole, 0.9 Å from the plane", "such_places_per_nm2": 0.79, "r²SCAN": {"site_without_the_guest": {"neighbours": "2 O at a mean 1.78 Å", "Voronoi_volume_A3": 15.6}, "guest_to_the_pushed_atom_A": 2.78, "guest_off_that_site_A": 0.98, "guest_to_neighbours_A": {"O": [1.38]}, "guest_Voronoi_volume_A3": 12.2, "largest_move_of_the_host_but_for_the_pushed_atom_A": 0.98, "guest_Bader_charge_e": 0.86, "segregation_energy_eV": -1.44}}, {"form": "interstitial, 1.3 Å from the plane", "such_places_per_nm2": 0.79, "r²SCAN": {"nearest_site_of_the_clean_cell_A": 1.49, "guest_to_neighbours_A": {"Ru": [1.99, 2.2, 2.22, 2.31, 2.48], "Al": [2.4, 2.91]}, "guest_Voronoi_volume_A3": 12.6, "largest_move_of_the_host_A": 0.94, "guest_Bader_charge_e": -0.28, "segregation_energy_eV": -0.96}}, {"form": "interstitial, 1.2 Å from the plane", "such_places_per_nm2": 0.79, "r²SCAN": {"nearest_site_of_the_clean_cell_A": 1.83, "guest_to_neighbours_A": {"Ru": [1.97, 1.97, 2.09], "Al": [2.38, 2.49, 2.83]}, "guest_Voronoi_volume_A3": 12.4, "largest_move_of_the_host_A": 0.57, "guest_Bader_charge_e": -0.29, "segregation_energy_eV": -0.76}}], "lowest_form": {"segregation_energy_eV": {"r²SCAN": -2.14, "PBEsol": -2.36, "RPBE": -1.97}, "agreement": "The methods agree on the sign. In r²SCAN, PBEsol and RPBE the interface binds the guest. They span 0.39 eV, or 17% of the largest."}, "cohesion": {"method": "The cell is parted between its two materials by 13 Å of vacuum, with a dipole correction, and relaxed. The change in the work of separation is the guest's energy on the faces less that in its lowest form at the interface (Rice and Wang's measure), so a positive one strengthens it and a negative one embrittles it. This is ideal brittle parting, with no plasticity, and it matters only as far as the guest gathers there. r²SCAN relaxed 5 of the potential's forms on the faces. The two materials stay joined at the cell's second interface.", "lab_check": "This sort missed its lab check, of the sign of a guest's effect on adhesion. With the guest in the lowest form that counted on either face, r²SCAN (in some cases r²SCAN+rVV10) had the right sign in 12 of 13 cases where it lowers a measured adhesion, and in 6 of 11 where it raises one (3 of 11 before we found values on oxides' faces unsound, and stopped counting them). With the guest kept on the wire's face those were 9 of 13 and 9 of 11. Most of the measurements are loose, and a bare face can be far more reactive than a real one.", "doubts": ["The bare oxygen-rich face is far more reactive than a real one, and the lowest way of pairing its oxygens wasn't searched for.", "Some of these results are doubtful; see the notes after them."], "with_the_guest_on_the_face_of_the_wire": {"form": "added, 0.6 Å beneath the outermost plane of the face of RuAl, though open to the vacuum, near a site of Ru, whose atom it has pushed out", "r²SCAN": {"site_without_the_guest": {"neighbours": "4 Ru at a mean 2.52 Å and 4 Al at a mean 2.90 Å"}, "guest_to_the_pushed_atom_A": 2.12, "guest_off_that_site_A": 0.88, "guest_to_neighbours_A": {"Ru": [2.09, 2.09, 2.11, 2.12], "Al": [2.27]}, "largest_move_of_the_host_but_for_the_pushed_atom_A": 0.28, "guest_Bader_charge_e": -0.24, "change_in_work_function_eV": 0.02, "segregation_energy_eV": -2.15}, "change_in_work_of_separation_eV_per_guest": {"r²SCAN": -0.01, "PBEsol": 0.16, "RPBE": -0.04}, "at_this_coverage": {"r²SCAN": {"J_m2": 0.0, "percent_of_the_clean_work": 0.0}}, "agreement": "In PBEsol it raises the work of this parting, which may not be the easiest. In r²SCAN and RPBE the value is within 0.05 eV of zero. They span 0.20 eV, or 125% of the largest."}, "with_the_guest_on_the_face_of_the_other_material": "No value is given. That parting may be the easier one.", "notes_on_the_results": {"doubts": ["In r²SCAN, PBEsol and RPBE, on the faces, the cell without the guest is magnetic, and the guest can change its moments.", "The clean RuAl parts more easily within itself, so this isn't where the joint would break, and its own atoms may also gain by staying on the other face.", "So its faces are metastable, and the value of a guest that disturbs them is unsure by up to about 2.1 eV."]}}, "structure": {"about": "The lowest form at the interface, relaxed in r²SCAN, in Å, from the guest outwards. The interface is normal to z.", "cell": [[0.0, 8.436, 0.0], [-14.914, 0.0, 0.0], [-0.378, -0.368, 24.604]], "atoms": "B 0.00 0.00 0.00; Ru -1.45 0.37 -1.54; Ru 0.83 0.49 1.94; Ru 1.47 0.38 -1.56; Ru 1.39 -1.70 0.44; Ru -1.47 -1.68 0.39; Al 0.03 -1.76 -1.77; Ru -1.44 0.33 2.35; Ru -1.56 2.33 0.43; Ru 1.52 2.42 0.59; Al 0.03 2.50 -1.66; Al 3.15 0.43 0.40; Al -3.20 0.31 0.52; Al -0.12 -2.17 2.45; Al -0.01 0.38 -3.74; Al -0.19 2.92 2.41; Al 2.98 -1.71 -1.65; Al -3.01 -1.74 -1.68; Ru 0.01 -3.89 0.49; Al 2.84 -1.55 2.41; O 1.93 -0.56 3.58; Ru -2.92 -1.82 2.35; Al 3.01 2.47 -1.59; Al -3.02 2.47 -1.65; Ru -1.50 -1.75 -3.75; Ru 1.51 -1.73 -3.78; Ru -1.47 -3.86 -1.60; Ru 1.52 -3.85 -1.63; Ru -2.98 2.52 2.62; Ru 1.50 2.49 -3.73; Ru -1.49 2.49 -3.74; O -2.45 1.04 3.94; Ru 4.40 -1.74 0.60; Ru -4.48 0.36 -1.63; Al 2.98 0.38 -3.72; Al -2.97 0.37 -3.73; Ru 4.51 0.37 -1.65; Al -2.79 -3.92 0.53; Al 3.15 2.56 2.64; Al 2.93 -3.85 0.47; O 0.19 -2.74 4.05; Ru -4.58 -1.83 0.52; Ru -4.51 2.46 0.63; O -1.03 3.37 3.86; Ru 4.61 2.55 0.60; Si 2.32 0.55 4.74; Al 0.01 -3.84 -3.73; O 3.38 1.50 4.03; O 1.01 1.34 5.30; O -4.22 -0.89 3.85; Si -3.40 0.08 4.85; Al 5.98 0.29 0.48; Al -6.01 0.39 0.36; Ru 1.50 0.37 -5.85; Ru -1.51 0.39 -5.86; Ru 4.47 -1.72 -3.74; Ru 4.43 -3.84 -1.63; Ru -4.47 -1.73 -3.76; Ru -4.47 -3.85 -1.54; Al -0.03 -1.71 -5.87; Al -3.02 -3.85 -3.73; Al 2.99 -3.84 -3.78; Si -0.55 -3.89 4.87; O 3.20 4.07 3.57; Ru -4.25 -3.93 2.52; Ru -4.48 2.47 -3.74; Ru 4.46 2.48 -3.76; Al 0.03 2.48 -5.88; Al 5.97 -1.74 -1.60; O -2.46 -0.71 5.89; Al -5.99 -1.73 -1.70; Al -5.73 -1.29 2.90; Al -5.98 2.47 -1.62; Al 5.96 2.50 -1.70; Al 5.88 -1.92 2.56; O 2.92 -0.24 6.02; O -1.83 -3.27 5.65; Al -2.96 -1.73 -5.88; Al 3.01 -1.73 -5.90; O 3.78 -2.54 5.24; Al -6.11 2.03 2.66; Si 0.75 2.39 6.52; Al 2.94 2.50 -5.87; Al 5.97 -3.73 0.31; Al -3.00 2.50 -5.87; Al -5.97 0.37 -3.74; Al 5.97 0.38 -3.76; O 0.46 3.87 5.95; Ru -1.46 -3.85 -5.83; Ru 1.46 -3.82 -5.86; Si -1.85 -2.00 6.65; Al -6.04 -3.94 0.53; O -4.44 1.03 5.63; O 6.10 -0.90 3.94; Ru 4.45 0.39 -5.85; Ru -4.45 0.38 -5.86; Si 4.36 -3.86 4.54; O -0.35 -1.72 7.18; O -5.74 -2.92 3.77; O -6.58 0.45 3.60; Si 3.38 -1.68 6.55; Ru -7.36 -1.75 0.64; O 5.69 -3.57 3.55; Ru 7.43 0.37 -1.64; O -0.51 1.89 7.41; Ru 7.32 2.48 0.60; Al 6.50 3.48 2.67; Al -0.02 0.39 -7.91; Al -5.93 -3.84 -3.71; Al 5.94 -3.84 -3.71; O 2.08 2.51 7.41; O 2.22 -2.34 7.47; O -3.03 2.64 7.16; O 6.25 1.37 5.23; Si -4.50 2.36 6.54; Ru -4.47 -3.83 -5.84; Ru 1.46 -1.71 -7.99; Ru 4.47 -3.85 -5.85; Ru -1.49 -1.71 -8.03; O 4.96 3.60 5.68; O -5.03 3.60 5.63; Si 7.08 0.10 4.66; Ru -1.50 2.49 -7.99; Ru 7.44 -1.74 -3.76; Al 5.95 -1.72 -5.86; Al 3.00 0.38 -7.97; Al -5.98 -1.72 -5.87; Al -2.98 0.38 -8.01; Si 0.80 -2.16 8.24; Ru 7.48 -3.85 -1.63; Ru 1.51 2.48 -8.07; O -7.00 3.23 3.88; Si -1.88 2.17 8.20; Al -5.93 2.49 -5.86; Ru 7.47 2.49 -3.76; O -2.78 -2.38 7.92; Al 5.96 2.48 -5.87; Si -6.20 -4.07 4.81; Si 5.67 2.35 6.39; Al 0.00 -3.83 -8.00; O 4.61 1.70 7.42; O 4.74 -1.51 7.41; O -5.23 -1.90 7.14; Si 3.30 1.98 8.32; Al -2.88 -3.80 -7.86; Al 2.91 -3.81 -7.92; O -2.29 0.79 8.95; O -7.11 -0.61 5.93; Ru -4.46 -1.75 -8.00; Ru 4.52 -1.76 -8.06; O 0.89 -1.00 9.37; Ru 4.42 2.52 -7.98; Ru 7.47 0.38 -5.85; O 2.91 0.60 9.04; Ru -4.49 2.58 -8.12; O 0.39 -3.53 9.01; Si -4.28 -2.15 8.43; O -5.52 2.07 7.76; Si -6.79 -1.95 6.73; O -7.13 -3.29 5.87; Al 5.90 0.43 -7.89; Al -5.89 0.39 -7.91; O -1.71 3.36 9.28; Ru 1.40 0.48 -10.00; Ru 7.45 -3.84 -5.80; Ru -1.25 0.34 -10.11; Al 0.00 -1.98 -10.03; Si 1.84 0.05 10.12; Al -0.07 2.79 -9.95; O -4.31 -0.87 9.42; Al 2.90 -1.56 -9.91; O 6.93 2.81 7.30; Si 5.72 -2.01 8.57; O 3.56 3.08 9.49; Al -3.01 -1.54 -10.04; Si -3.27 0.18 10.09; Al -6.06 -3.78 -7.85; Al 6.01 -3.86 -7.88; Al -2.85 2.22 -10.03; O 0.97 1.25 10.74; Si -0.70 -4.10 10.08; O -4.79 -3.46 9.21; Ru 1.69 -3.84 -10.16; Al 3.07 2.40 -10.29; Ru -1.81 -3.82 -10.17; O 7.25 -2.06 8.08; Ru 4.55 0.37 -10.06; Ru 7.41 -1.66 -8.03; O 5.29 -3.48 9.05; Ru -4.62 0.41 -10.09; Si -6.96 2.28 8.43; O -1.48 -2.86 10.75; Ru 7.51 2.47 -7.97; O 5.67 -0.98 9.81; Ru -4.48 -3.96 -9.78; Ru 4.50 -3.85 -9.87; O -4.12 1.39 10.72; O -2.47 -0.55 11.29; O 0.12 1.84 -11.49; O -0.30 -1.10 -11.60; O 3.34 -3.02 10.76; O 2.63 -0.60 11.35; Al -5.89 -1.85 -9.99; O -7.49 0.89 9.06; Si 4.34 -4.13 10.17; Al 6.00 2.46 -9.86; O -0.05 3.53 11.30; O 2.48 -2.20 -11.54; Al 5.88 -1.79 -10.33; O -2.55 -2.30 -11.63; Si 0.65 2.24 11.97; Al -6.16 2.49 -10.27; Si 6.64 0.22 10.30; O -6.85 3.36 9.62; Si -1.89 -1.90 11.99; O -2.71 2.96 -11.67; Ru 7.42 0.28 -9.87; O 2.29 3.16 -11.78; O 5.69 1.30 11.01; Si -5.82 -4.03 10.31; Si 3.17 -1.98 11.98; O 4.79 2.40 -11.35; O -5.09 -1.20 -11.59; O 4.88 -1.25 -11.76; O -5.11 1.94 -11.64; Si -4.39 2.30 12.01; Ru 7.44 -3.81 -9.96; O -5.01 3.71 11.50; O -6.70 -2.84 10.94; O 5.24 3.82 11.43; O -7.23 -0.33 11.40; Si 5.56 2.42 12.14; O 7.47 -1.82 -11.33; O 7.23 2.85 -11.46; Si -6.77 -1.71 12.08"}, "notes_on_the_results": {"doubts": ["The clean interface is only metastable. ", "In a form that counts at the interface, the pushed Al atom lies 4.0 Å from the guest. So they're nearly two separate defects, which may gain more by parting further than was allowed.", "A form that counts at the interface moves three or more of the host's atoms by over 0.6 Å in this narrow cell, so its energy may depend on the coverage. ", "In r²SCAN, at the interface, the final single point has forces of up to 0.40 eV/Å, so the form may lie somewhat lower.", "In r²SCAN and RPBE, at the interface, the cell without the guest is magnetic, which may be an artefact."]}, "run_times": ["relaxations with the learned potential PET-MAD, which propose the guest's sites, 4 runs (128 to 234 atoms): 141 to 1,897 s each on 16 vCPUs (AMD EPYC, Intel Xeon).", "r²SCAN relaxation, 3 runs (128 to 129 atoms): 159 to 234 s each on 8 vCPUs (AMD EPYC, Intel Xeon).", "r²SCAN single point, with a search for lower electronic states, in the DFT code, 4 runs (128 to 235 atoms): 33 to 354 s each on one H100.", "r²SCAN single point, with a search for lower electronic states, in the DFT code (129 atoms): 369 s on 16 vCPUs (AMD EPYC).", "PBEsol stresses of the perfect crystal, for its lattice, in the DFT code (2 atoms): 5 s on 16 vCPUs (AMD EPYC).", "PBEsol single point, with a search for lower electronic states, in the DFT code (129 atoms): 121 s on 16 vCPUs (AMD EPYC).", "PBEsol single point, with a search for lower electronic states, in the DFT code, 3 runs (128 to 234 atoms): 25 to 109 s each on one H200.", "RPBE stresses of the perfect crystal, for its lattice, in the DFT code (2 atoms): 5 s on 16 vCPUs (AMD EPYC).", "RPBE single point, with a search for lower electronic states, in the DFT code (129 atoms): 188 s on 16 vCPUs (Intel Xeon).", "RPBE single point, with a search for lower electronic states, in the DFT code, 3 runs (128 to 234 atoms): 24 to 135 s each on one H200.", "r²SCAN relaxation, 12 runs (234 to 235 atoms): 415 to 873 s each on 16 vCPUs (AMD EPYC, Intel Xeon).", "r²SCAN single point, with a search for lower electronic states, in the DFT code, 6 runs (234 to 235 atoms): 174 to 313 s each on one H200.", "r²SCAN relaxation, 18 runs (234 to 235 atoms): 20 to 92 s each on one H100.", "r²SCAN relaxation, 12 runs (234 to 235 atoms): 19 to 95 s each on one H200.", "r²SCAN single point, with a search for lower electronic states, in the DFT code, 2 runs (235 atoms): 3,330 to 5,213 s each on 32 vCPUs (Intel Xeon).", "PBEsol single point, with a search for lower electronic states, in the DFT code, 3 runs (235 atoms): 40 to 105 s each on one H100.", "RPBE single point, with a search for lower electronic states, in the DFT code, 3 runs (235 atoms): 94 to 151 s each on one H100."]}